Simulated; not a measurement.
{"formula": "RhPt2Ge4", "space_group": "R-3m", "property": "electric field gradients and quadrupole couplings", "method": {"name": "r²SCAN", "program": "dft", "known_error": "These runs use's own PAW data, which differ from the ground state's."}, "notes": ["The gradients are for atoms at rest. Vzz is the tensor's principal value of largest size. A coupling is the size of eQVzz/h, for the isotope's tabulated quadrupole moment Q (Stone, IAEA, INDC(NDS)-0833, 2021). A site's number counts its element's sites in the structure's order.", "Spin–orbit coupling is left out, which can move the gradients at and beside Pt. In our tests it moved some heavy elements' by next to nothing, and Bi's in Bi₂Se₃ by over half.", "We haven't compared a gradient at Pt with measurement, so the known error doesn't cover it."], "caution": "Some of these results are doubtful; see the notes after them.", "structure": {"cell": {"a": 3.923, "c": 27.087}, "sites": [["Rh", "3a", 0, 0, 0], ["Pt", "6c", 0, 0, 0.0995], ["Ge", "6c", 0, 0, 0.1971], ["Ge", "6c", 0, 0, 0.3772]], "relaxed_in": "r²SCAN", "starting_structure": "a calculated one from the Alexandria database"}, "values": {"sites": {"Rh": {"Vzz_1e21_V_per_m2": -7.46, "asymmetry": 0.0}, "Pt": {"Vzz_1e21_V_per_m2": -12.6, "asymmetry": 0.0, "Vzz_axis": "along c (along its bonds to Ge and Rh)"}, "Ge1": {"Vzz_1e21_V_per_m2": 3.13, "asymmetry": 0.0, "isotope": "73Ge", "quadrupole_coupling_size_MHz": 14.8, "highest_NQR_line_MHz": 2.47}, "Ge2": {"Vzz_1e21_V_per_m2": 7.91, "asymmetry": 0.0, "isotope": "73Ge", "quadrupole_coupling_size_MHz": 37.5, "highest_NQR_line_MHz": 6.25}}}, "ground_state": {"method": "r²SCAN", "program": "dft", "energy_above_hull_meV_per_atom": 104, "magnetic_order": "none"}, "notes_on_the_results": {"notes": ["By Löwdin's projections in the DFT code, Pt's d orbitals hold 8.92 electrons, and dxy + dx²−y² − (dxz + dyz)/2 − dz² is +0.07, with z along the axis of Vzz. These counts move charge from anions to cations, so they compare only between sites with like neighbours, and to about 0.03 electron. A positive imbalance makes Vzz more positive, but uneven p orbitals, which aren't counted, often outweigh it.", "The gradient at Pt is what is left of large parts that cancel.", "At Rh, Ge1 and Ge2, a coarser mesh of k-points may change the gradient by up to a quarter, or by 0.04 × 10²¹ V/m² where it is small."]}, "run_times": {"this_property": ["r²SCAN single point with electric field gradients (7 atoms, 3,888 k-points): 86 s on 4 vCPUs (Intel Xeon).", "r²SCAN single point with electric field gradients on a coarser k-mesh as a check (7 atoms, 2,000 k-points): 69 s on 4 vCPUs (Intel Xeon).", "r²SCAN single point (7 atoms, 784 k-points): 30 s on 4 vCPUs (Intel Xeon).", "Together these used 12 vCPU-minutes."]}}